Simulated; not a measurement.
{"formula": "Cd2GeO4", "space_group": "Pnma", "property": "the gap in a hybrid made for molecules, with unscreened exchange at long range", "method": {"name": "a long-range corrected hybrid, starting from the crystal as relaxed in r²SCAN", "program": "dft", "settings": {"hybrid": "CAM-B3LYP"}, "run_in": "CAM-B3LYP", "as_run": ["The DFT code calculated the crystal as relaxed in r²SCAN, with no atom moved, in CAM-B3LYP, which has 19% exact exchange at short range and 65% at long range, with parameters fitted to molecules."], "in_general": "CAM-B3LYP (Yanai et al., 2004) and LC-ωPBE (Vydrov and Scuseria, 2006) lack a crystal's screening. Spin–orbit coupling and zero-point motion are left out. Allowing for those, in our tests CAM-B3LYP's gaps were 1 to 3 eV too wide in semiconductors and main-group oxides, and LC-ωPBE's 4 to 5, reaching 5 and 7 with partly filled d shells. CAM-B3LYP was within about 1 eV in alkali halides and alkaline-earth fluorides. The DFT code gives the levels and the moments. Our own scripts find the band edges, taking levels between the k-mesh's points from a like hybrid of shorter range."}, "notes": ["The DFT code calculated the crystal as relaxed in r²SCAN, with no atom moved, in CAM-B3LYP, which has 19% exact exchange at short range and 65% at long range, with parameters fitted to molecules."], "values": {"band_gap_by_CAM-B3LYP_in_eV": 5.84}, "structure": {"cell": {"a": 11.179, "b": 6.597, "c": 5.22}, "sites": [["Cd", "4a", 0, 0, 0], ["Cd", "4c", 0.2197, 0.25, 0.4883], ["Ge", "4c", 0.4017, 0.25, 0.933], ["O", "4c", 0.0471, 0.25, 0.7105], ["O", "4c", 0.4038, 0.25, 0.2668], ["O", "8d", 0.1652, 0.539, 0.2801]], "relaxed_in": "r²SCAN", "starting_structure": "a measured one from the Crystallography Open Database"}, "notes_on_the_results": {"notes": ["Band gap (CAM-B3LYP): 5.84 eV, direct, at Γ. r²SCAN's own gap is 1.75 eV, and direct."]}, "run_times": {"this_calculation": ["CAM-B3LYP single point (28 atoms, 30 k-points): 92 s on 16 vCPUs (AMD EPYC).", "The DFT code, double-range-separated hybrid single point with band energies (28 atoms, 30 k-points, bands at 7 k-points): 5.8 min on 16 vCPUs (Intel Xeon).", "Together these used 2.0 vCPU-hours."]}}